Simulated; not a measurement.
{"formula": "MgSiO3", "space_group": "Pnma", "property": "point defect", "of": {"defect": "Al on Mg's site"}, "method": {"name": "HSE06 supercell at one k-point, with the atoms held where r²SCAN left them after a search in PBEsol, and corrected for its size", "program": "VASP 6.6.1, with our DFT code for the band gap and the permittivities, and pydefect 0.10.1 for the correction"}, "notes": ["Charges from +1 to −1 were calculated, in a supercell of 80 atoms whose images lie 9.5 Å apart. There, at one mean-value k-point, away from Γ, VASP relaxed eleven defect structures with PBEsol, and then, with r²SCAN, the best at each charge that the defect held. A relaxation stops, often at its first step in the second functional, once it is predicted to gain under 4 meV more in the first or 8 meV in the second, and that gain is counted. One that runs out of steps may have up to 50 meV left. The size correction (after Kumagai and Oba) uses a static permittivity of 13 to 24 by axis.", "Only the nearest neighbours are listed, so longer bonds may be left out.", "The remaining notes are on the crystal's structure and ground state.", "The measured crystal that matches it was made under high pressure, and may be only metastable at normal pressure.", "A real form can lie above another if it is made at high pressure or temperature. DFT can also misrank two forms, as r²SCAN puts rutile above anatase, and hcp Co above bcc.", "The gap in r²SCAN is typically 20 to 30% too narrow, by our tests."], "caution": "Some of these results are doubtful; see the notes after them.", "values": {"host_band_gap_eV": 7.93, "stable_charges": [1, 0], "further_charges_may_be_stable": true, "transition_levels": [{"charges": "+1/0", "above_valence_band_eV": null, "below_conduction_band_eV": null}]}, "structure": {"cell": {"a": 4.933, "b": 6.899, "c": 4.774}, "sites": [["Mg", "4c", 0.0576, 0.25, 0.4849], ["Si", "4a", 0, 0, 0], ["O", "4c", 0.466, 0.25, 0.6034], ["O", "8d", 0.2015, 0.5534, 0.6965]], "relaxed_in": "r²SCAN", "starting_structure": "a measured one from the Crystallography Open Database"}, "ground_state": {"method": "r²SCAN", "program": "our DFT code", "energy_above_hull_meV_per_atom": 201, "magnetic_order": "none"}, "notes_on_the_results": {"notes": ["VASP then ran HSE06 on two of the defect's structures and on the perfect cell, with the atoms held. Those are the states that were stable in r²SCAN or might become so, and the hybrid hasn't tested any other charge. The valence-band top is the perfect cell's highest level, moved by r²SCAN's step from its k-point to the true top, and the gap of 7.9 eV is HSE06's by our DFT code.", "As the Fermi level rises through the gap, the defect's charge goes from +1 to 0. (+1/0) isn't settled: at a charge of 0, the study in r²SCAN, with self-interaction taken out, traps its electron, and the hybrid binds it less than that study does, and by under 0.6 eV if at all, on a structure from that study. It isn't known whether the defect can turn negative.", "Counting from the valence-band top, the study from r²SCAN's energies, in the same gap, has (+1/0) at 6.84 eV. That study's energy at a charge of 0 isn't plain r²SCAN's, whose self-interaction tends to spread a carrier. The trapped electron's energy is taken from its orbital, as calculated in the same structure without that carrier. Not all of that study's levels are settled.", "At a charge of +1, it has 8 O at 1.91 to 2.45 Å, where Mg had 8 O at 2.02 to 2.43 Å.", "With self-interaction taken out, the study in r²SCAN traps an electron 1.09 eV from the conduction-band bottom, at a charge of 0. Methods can differ by half an eV or more on such a carrier, even on one structure.", "These further numbers aren't settled. A state at a charge of 0 isn't counted, since a carrier is bound less than in r²SCAN with its self-interaction taken out. If it is counted, then by HSE06's own states, at +1 and 0, (+1/0) lies 0.28 eV below the conduction-band bottom.", "No starting structure put a second electron into the first one's distortion, so a state with two may lie lower than any here, which would deepen its level or add one.", "HSE06 often makes so wide a gap too narrow, by a few tenths of an eV or, in the widest, by over 2 eV, so levels may lie further from one edge or both than is given, and one just inside the true gap may be missed.", "The remaining notes are on the crystal's structure and ground state.", "The crystal lies 201 meV per atom above another structure of this formula, a measured one (COD 1548551) in space group P2_1/c."], "on_the_method": {"known_error": "Twenty donors' levels were 0.13 eV from measured ones on average, but the eight deeper than 0.1 eV were 0.3 off and the worst 1.2."}}, "run_times": {"this_property": ["Our DFT code, r²SCAN single point (20 atoms, 72 k-points): 11 s on 4 vCPUs (Intel Xeon).", "Our DFT code, HSE06 single point with band energies (20 atoms, 32 k-points, bands at 1 k-point): 34 s on 16 vCPUs (Intel Xeon).", "Our DFT code, r²SCAN single point with band energies (20 atoms, 108 k-points, bands at 4 k-points): 12 s on 4 vCPUs (Intel Xeon).", "Our DFT code, r²SCAN DFPT Γ-point phonons, permittivity and Born charges with their ground state (20 atoms, 72 k-points, further k-points of its own for the field's response): 28 s on 16 vCPUs (AMD EPYC).", "pydefect, finite-size charge corrections, 19 runs: 2 to 3 s each on 4 vCPUs, summing to 40 s.", "Its runs, timed or not, include those on the perfect crystal, and the semilocal search for the defect's structures."]}}